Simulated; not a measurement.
{"film": "amorphous Ga–Zn oxide (Ga:Zn = 1:5)", "defect": "an oxygen vacancy", "method": "Plane-wave PAW DFT in VASP 6.6.1, with the potentials In_d, Ga_d_GW, Zn, O and H, at 450 eV, in a periodic amorphous cell of about 72 metal atoms, made self-consistent at the one k-point (¼, ¼, ¼). Each run begins with a rough one in PBEsol, which in a charged cell gives a BRMIX warning, as it starts from neutral atoms. Every run is a single point at a structure that r²SCAN relaxed in our DFT code, in a cell that a learned potential had quenched. A defect's structure is a minimum from a search about one site. It needn't be the lowest there, nor its charge the stable one. The cell has one defect for about 100 O, and a uniform background cancels any charge. Its O are matched to the perfect film's by the least movement, which also names any vacant site, and a distance from the defect is from the nearest of that site and its H. r²SCAN and LAK are meta-GGAs, and HSE06 is a screened hybrid. A quadrupole coupling, as NMR sees it, is C_Q = eQV_zz/h, where V_zz is the largest principal value in size of the electric field gradient at the nucleus, with the atoms at rest and no spin. η is that tensor's asymmetry, from 0 to 1, and near 1 the sign of C_Q means little. Q is 2.85783 for ²H, −25.58 for ¹⁷O, 772 for ¹¹⁵In, 107 for ⁷¹Ga and 122 for ⁶⁷Zn, in mb (Pyykkö, Mol. Phys. 116, 1328, 2018), the last good to 8%. The cores are frozen, so their polarisation is left out. The atoms described are any H, any hydroxyl's O, the nearest metal to any H on metal and, where electrons are trapped, the nearby metal or pair of metals whose spheres gain most s electrons in r²SCAN. Beside an H, those must also match the metals that hold the electrons in our DFT code. If that leaves no O or no metal, the most changed one is added, which is that within 4 Å whose 1s level the defect moves most, up or down. In, Ga and Zn count as bonded to O within 2.65, 2.35 and 2.5 Å, and to H within 2.45, 2.2 and 2.25, and H to O within 1.3.", "film's_making": "The film is modelled by 7 cubic, periodic and stoichiometric cells of 150 atoms, with no surface and no hydrogen of their own. A learned potential cooled each from a melt, at 30 K/ps from 1,900 to 700 K, at no pressure. Most compositions were cooled more slowly, but those like this one then tend to crystallise. 1 more of this film's cells was dropped for beginning to crystallise. r²SCAN relaxed the cells to zero pressure, though a cube keeps a shear stress of about 1 GPa, and aged them: it put a vacancy (neutral, and +2) or a proton at each O, or a hydride beside each metal atom, relaxed, undid that and relaxed again, and kept any form that was over 0.04 eV lower with no O–O or metal–metal bond. A wider search can still find lower ones. A sputtered or ALD film isn't made so, and its structure may differ.", "known_errors": "Against PySCF's r²SCAN with all electrons in 11 small molecules, the gradients at In, Ga and Zn were on average 10 to 12% too small with the usual potentials, and 2 to 4% with semicore ones, which free the next s and p shells. With either they were about 4% too small at O, and 3% too large at H. In four cells of amorphous InGaZnO₄, semicore potentials raised In's by 10%, Ga's by 9% and Zn's by 4%. No value here is corrected for that. In five defects' cells with the usual potentials, a cutoff of 600 eV or four k-points moved an element's in r²SCAN by under 1% on average. No larger cell was tried, and no second code has repeated a film.", "lab_check": "Against seven measured couplings of Zn, Ga and O in crystalline oxides and hydroxides, r²SCAN's median miss was 20%, which misses our bar of 15%, LAK's 20% and HSE06's 18%. r²SCAN's were 20 to 26% too small at three Ga, 43% at the one Zn, and up to 17% too large at three O. With semicore potentials, which we tried afterwards, its median miss was 18%. We found none at In or H, or in a film.", "series": "Quadrupole couplings: oxygen vacancies in amorphous Ga–Zn oxide (Ga:Zn = 1:5)", "cell": {"name": "cell 6, site 91", "atoms_with_no_defect": "Ga12 Zn60 O78", "side_Å": 12.24, "film's_density_g/cm³": 5.27}, "charge": "0", "metals_about_the_vacant_site_in_the_perfect_film": "GaZn2", "atoms_within_4_Å_of_the_defect_or_described_below,_by_their_numbers_in_this_cell,_xyz_in_Å": "the vacant site: 0.00 0.00 0.00; Zn 44: 0.77 -0.37 -1.34; Zn 41: -1.49 -0.46 -0.48; Ga 7: 1.55 -0.83 1.66; O 91: 2.38 -0.64 0.04; O 134: -2.04 -0.06 1.56; Zn 49: -0.88 1.44 2.13; O 110: 0.98 0.75 2.44; Zn 19: -0.08 -2.75 -0.36; O 87: 0.39 -2.25 1.61; O 127: -2.04 -2.37 -0.31; O 89: 1.30 -2.37 -1.69; Zn 66: -1.25 -1.61 2.49; O 108: -0.18 3.00 1.23; O 114: 1.58 0.54 -2.85; O 131: -2.67 -0.13 -2.24; Zn 36: 0.32 2.00 -3.12; O 78: -3.05 2.17 0.21; Zn 60: 3.77 0.62 0.43; Zn 37: -2.94 1.85 -1.74; Zn 16: 3.19 -2.02 -1.20; Zn 67: 1.77 2.74 2.30", "about_this_form": ["In r²SCAN this form's highest filled level lies 0.3 to 0.7 eV under the conduction edge. "], "nuclei": [{"nucleus": "¹⁷O of atom 91", "is": "the most changed O within 4 Å", "neighbours_(and_how_many_O_each_metal_has)": "Ga at 1.83 Å (4 O), Zn at 1.92 Å (4 O), Zn at 2.03 Å (4 O), Zn at 2.14 Å (3 O)", "from_the_defect_Å": 2.46, "in_the_perfect_film": "Ga at 1.85 Å (5 O), Zn at 1.89 Å (4 O), Zn at 1.97 Å (4 O), Zn at 2.14 Å (4 O)", "moved_from_there_Å": 0.22, "in_the_perfect_film_in_r²SCAN": {"C_Q_MHz": -3.4, "η": 0.82}, "C_Q_MHz": {"r²SCAN": -3.02, "LAK": -2.88, "HSE06": -3.2}, "η": {"r²SCAN": 0.24, "LAK": 0.15, "HSE06": 0.31}}, {"nucleus": "⁶⁷Zn of atom 41", "is": "a metal with a share of the trapped electrons", "neighbours": "O at 1.99, 2.15 and 2.15 Å; nearest metal Zn at 2.42 Å", "from_the_defect_Å": 1.63, "in_the_perfect_film": "O at 1.90, 1.95, 2.07 and 2.16 Å; nearest metal Zn at 2.75 Å", "moved_from_there_Å": 0.4, "s_electrons_gained_in_r²SCAN": 0.1, "in_the_perfect_film_in_r²SCAN": {"C_Q_MHz": -19.4, "η": 0.66}, "C_Q_MHz": {"r²SCAN": -16.9, "LAK": -17.7, "HSE06": -18.3}, "η": {"r²SCAN": 0.7, "LAK": 0.66, "HSE06": 0.62}}, {"nucleus": "⁶⁷Zn of atom 44", "is": "a metal with a share of the trapped electrons", "neighbours": "O at 1.94, 2.10 and 2.14 Å; nearest metal Zn at 2.42 Å", "from_the_defect_Å": 1.59, "in_the_perfect_film": "O at 1.87, 1.88, 2.01 and 2.14 Å; nearest metal Zn at 2.76 Å", "moved_from_there_Å": 0.38, "s_electrons_gained_in_r²SCAN": 0.07, "in_the_perfect_film_in_r²SCAN": {"C_Q_MHz": 34.4, "η": 0.73}, "C_Q_MHz": {"r²SCAN": 21.8, "LAK": -22.6, "HSE06": -23.4}, "η": {"r²SCAN": 0.98, "LAK": 0.99, "HSE06": 0.97}}], "other_atoms_within_4_Å": {"columns": "the atom (and its neighbours), its distance from the defect in Å, C_Q in MHz in the perfect film in r²SCAN, the same here in r²SCAN, LAK and HSE06, and η here in r²SCAN", "rows": ["Ga 7 (4 O, was 5 O) 2.42 15.2 21.3 21.5 22.2 0.24", "O 134 (Zn4, was Zn5) 2.56 -2.65 -1.91 -1.82 -1.98 0.16", "Zn 49 (4 O) 2.72 -17.3 -16.0 -16.3 -16.7 0.54", "O 110 (GaZn3) 2.73 -2.86 -2.95 -2.84 -3.05 0.22", "Zn 19 (4 O) 2.77 16.6 19.4 19.9 20.4 0.42", "O 87 (GaZn3) 2.80 2.85 -2.82 -2.72 -2.93 0.57", "O 127 (Zn4) 3.14 2.14 -2.43 -2.36 -2.40 0.57", "O 89 (Zn4) 3.18 -1.68 2.47 2.35 2.51 0.92", "Zn 66 (4 O) 3.22 10.8 8.7 8.8 8.9 0.92", "O 108 (Zn4, was Zn5) 3.24 3.64 4.19 3.92 4.34 0.70", "O 114 (Zn4) 3.30 2.47 2.41 2.22 2.50 0.58", "O 131 (GaZn3) 3.49 -3.34 3.22 3.13 3.38 0.92", "Zn 36 (4 O) 3.72 29.7 26.9 27.4 27.2 0.30", "O 78 (Zn4) 3.75 -2.10 2.27 2.24 2.29 0.79", "Zn 60 (4 O) 3.84 17.6 14.4 14.5 14.7 0.20", "Zn 37 (4 O) 3.88 -13.8 -12.9 -13.1 -13.2 0.66", "Zn 16 (4 O) 3.96 22.4 22.8 23.2 23.1 0.59", "Zn 67 (5 O) 3.99 24.8 -22.6 -23.1 -23.5 0.73"]}, "run_times": ["r²SCAN ground state, with core levels and field gradients, in VASP, 2 runs (149 to 150 atoms): 452 to 471 s each on 16 vCPUs (AMD EPYC, Intel Xeon).", "LAK ground state, with core levels and field gradients, in VASP (149 atoms): 426 s on 16 vCPUs (AMD EPYC).", "HSE06 ground state, with core levels and field gradients, in VASP (149 atoms): 2,614 s on 16 vCPUs (AMD EPYC)."]}